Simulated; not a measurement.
{"formula": "Mg48Si34O85(OH)62", "space_group": "Pm", "property": "relaxed structure and ground state", "method": {"name": "PBE", "program": "dft", "in_general": "The crystal is relaxed with density functional theory in a plane-wave PAW code, using PBE, a GGA functional, with spin. DFT starts from a learned potential's guess (PET-MAD or PET-OMat) where that lies near the starting structure, and from the starting structure too where the guess goes far. A few collinear magnetic orders are tried wherever a moment survives, and the relaxation keeps the starting symmetry unless such an order lowers it. All this is at 0 K, for perfectly ordered crystals, without zero-point energy, spin–orbit coupling, a Hubbard U or long-range dispersion forces."}, "values": {"volume_Å3_per_atom": 10.44, "density_g_per_cm3": 2.48, "formation_energy_eV_per_atom": -2.258, "band_gap_eV": 4.34, "least_direct_gap_eV": 4.34, "magnetic_order": "none"}, "structure": {"cell": {"a": 7.41, "b": 9.339, "c": 43.914, "beta": 91.21}, "sites": [["Mg", "1a", 0, 0, 0], ["Mg", "1a", 0.0006, 0, 0.2495], ["Mg", "1a", 0.0222, 0, 0.1244], ["Mg", "1a", 0.8429, 0, 0.6266], ["Mg", "1a", 0.8483, 0, 0.5021], ["Mg", "1a", 0.8736, 0, 0.7507], ["Mg", "1a", 0.9156, 0, 0.377], ["Mg", "1a", 0.9395, 0, 0.8753], ["Mg", "1b", 0.0169, 0.5, 0.0622], ["Mg", "1b", 0.0176, 0.5, 0.1868], ["Mg", "1b", 0.8411, 0.5, 0.5644], ["Mg", "1b", 0.8529, 0.5, 0.6886], ["Mg", "1b", 0.8669, 0.5, 0.4396], ["Mg", "1b", 0.9026, 0.5, 0.8131], ["Mg", "1b", 0.9532, 0.5, 0.3122], ["Mg", "1b", 0.9742, 0.5, 0.9375], ["Mg", "2c", -0.0074, 0.3341, 0.2498], ["Mg", "2c", 0.0033, 0.3347, 1.0004], ["Mg", "2c", 0.0169, 0.1656, 0.0626], ["Mg", "2c", 0.0146, 0.1657, 0.1873], ["Mg", "2c", 0.0209, 0.3344, 0.1249], ["Mg", "2c", 0.8434, 0.3344, 0.6261], ["Mg", "2c", 0.8428, 0.1656, 0.564], ["Mg", "2c", 0.8524, 0.1655, 0.6882], ["Mg", "2c", 0.8515, 0.3343, 0.5017], ["Mg", "2c", 0.8699, 0.3347, 0.7504], ["Mg", "2c", 0.875, 0.1658, 0.4392], ["Mg", "2c", 0.9041, 0.1662, 0.8123], ["Mg", "2c", 0.9073, 0.3343, 0.3761], ["Mg", "2c", 0.9397, 0.3353, 0.8753], ["Mg", "2c", 0.9615, 0.1657, 0.313], ["Mg", "2c", 0.9727, 0.1662, 0.9383], ["H", "1a", 0.1225, 0, 0.5457], ["H", "1a", 0.1275, 0, 0.6676], ["H", "1a", 0.1646, 0, 0.4244], ["H", "1a", 0.1714, 0, 0.7897], ["H", "1a", 0.2199, 0, 0.9145], ["H", "1a", 0.2372, 0, 0.2941], ["H", "1a", 0.2731, 0, 0.0391], ["H", "1a", 0.2794, 0, 0.1658], ["H", "1a", 0.5807, 0, 0.5861], ["H", "1a", 0.5978, 0, 0.712], ["H", "1a", 0.6044, 0, 0.4584], ["H", "1a", 0.658, 0, 0.8361], ["H", "1a", 0.6858, 0, 0.3323], ["H", "1a", 0.7044, 0, 0.9604], ["H", "1a", 0.7328, 0, 0.2044], ["H", "1a", 0.7406, 0, 0.0826], ["H", "1b", 0.1209, 0.5, 0.6066], ["H", "1b", 0.1338, 0.5, 0.4848], ["H", "1b", 0.1421, 0.5, 0.7286], ["H", "1b", 0.2018, 0.5, 0.8529], ["H", "1b", 0.1831, 0.5, 0.3569], ["H", "1b", 0.255, 0.5, 0.9759], ["H", "1b", 0.2626, 0.5, 0.2305], ["H", "1b", 0.2816, 0.5, 0.1024], ["H", "1b", 0.5847, 0.5, 0.6491], ["H", "1b", 0.5858, 0.5, 0.5229], ["H", "1b", 0.6196, 0.5, 0.775], ["H", "1b", 0.6311, 0.5, 0.3949], ["H", "1b", 0.677, 0.5, 0.8974], ["H", "1b", 0.7032, 0.5, 0.2649], ["H", "1b", 0.73, 0.5, 0.0217], ["H", "1b", 0.742, 0.5, 0.1435], ["H", "2c", 0.2217, 0.3252, 0.915], ["H", "2c", 0.2266, 0.3284, 0.2952], ["H", "2c", 0.254, 0.1715, 0.9785], ["H", "2c", 0.2743, 0.3258, 0.0419], ["H", "2c", 0.2642, 0.1784, 0.2306], ["H", "2c", 0.2795, 0.3236, 0.1674], ["H", "2c", 0.2819, 0.1754, 0.1047], ["H", "2c", 0.5858, 0.1766, 0.5215], ["H", "2c", 0.5805, 0.3243, 0.584], ["H", "2c", 0.5843, 0.1747, 0.6465], ["H", "2c", 0.5966, 0.3263, 0.7091], ["H", "2c", 0.603, 0.3216, 0.4585], ["H", "2c", 0.6207, 0.171, 0.7725], ["H", "2c", 0.642, 0.1716, 0.3939], ["H", "2c", 0.6566, 0.3252, 0.8359], ["Si", "2c", 0.221, 0.1658, 0.607], ["Si", "2c", 0.2226, 0.3343, 0.5467], ["Si", "2c", 0.2275, 0.3342, 0.6673], ["Si", "2c", 0.2334, 0.1654, 0.4867], ["Si", "2c", 0.2424, 0.1656, 0.7276], ["Si", "2c", 0.2546, 0.3356, 0.427], ["Si", "2c", 0.2658, 0.3354, 0.7874], ["Si", "2c", 0.3078, 0.164, 0.8468], ["Si", "2c", 0.3017, 0.1664, 0.3676], ["Si", "2c", 0.5704, 0.1641, 0.9032], ["Si", "2c", 0.5675, 0.3336, 0.3217], ["Si", "2c", 0.6094, 0.3354, 0.9626], ["Si", "2c", 0.6132, 0.1641, 0.2623], ["Si", "2c", 0.6294, 0.1655, 0.0224], ["Si", "2c", 0.6331, 0.3349, 0.2027], ["Si", "2c", 0.6404, 0.3344, 0.0825], ["Si", "2c", 0.6418, 0.1655, 0.1427], ["O", "1a", -0.0077, 0, 0.5444], ["O", "1a", -0.0028, 0, 0.6675], ["O", "1a", 0.0354, 0, 0.421], ["O", "1a", 0.0413, 0, 0.7906], ["O", "1a", 0.0888, 0, 0.9149], ["O", "1a", 0.1066, 0, 0.2944], ["O", "1a", 0.1428, 0, 0.0408], ["O", "1a", 0.1489, 0, 0.1669], ["O", "1a", 0.3031, 0, 0.6049], ["O", "1a", 0.3162, 0, 0.4848], ["O", "1a", 0.3236, 0, 0.7247], ["O", "1a", 0.3758, 0, 0.8383], ["O", "1a", 0.375, 0, 0.3683], ["O", "1a", 0.5018, 0, 0.9117], ["O", "1a", 0.5293, 0, 0.2625], ["O", "1a", 0.5595, 0, 0.1446], ["O", "1a", 0.548, 0, 0.0253], ["O", "1a", 0.7111, 0, 0.5848], ["O", "1a", 0.728, 0, 0.7103], ["O", "1a", 0.735, 0, 0.4584], ["O", "1a", 0.789, 0, 0.8358], ["O", "1a", 0.8163, 0, 0.3321], ["O", "1a", 0.8346, 0, 0.9599], ["O", "1a", 0.8628, 0, 0.2063], ["O", "1a", 0.8709, 0, 0.0831], ["O", "1b", 0.0037, 0.5, 0.4828], ["O", "1b", 0.0119, 0.5, 0.729], ["O", "1b", 0.0715, 0.5, 0.8526], ["O", "1b", 0.0526, 0.5, 0.357], ["O", "1b", 0.1246, 0.5, 0.9777], ["O", "1b", 0.132, 0.5, 0.2305], ["O", "1b", 0.1513, 0.5, 0.1038], ["O", "1b", 0.3049, 0.5, 0.5447], ["O", "1b", 0.3092, 0.5, 0.665], ["O", "1b", 0.3458, 0.5, 0.7831], ["O", "1b", 0.3388, 0.5, 0.4257], ["O", "1b", 0.4969, 0.5, 0.3191], ["O", "1b", 0.5292, 0.5, 0.9669], ["O", "1b", 0.5502, 0.5, 0.2041], ["O", "1b", 0.5584, 0.5, 0.0848], ["O", "1b", 0.715, 0.5, 0.6475], ["O", "1b", 0.7162, 0.5, 0.5219], ["O", "1b", 0.75, 0.5, 0.7732], ["O", "1b", 0.7616, 0.5, 0.3946], ["O", "1b", 0.8073, 0.5, 0.8979], ["O", "1b", 0.8326, 0.5, 0.2682], ["O", "1b", 0.8603, 0.5, 0.0216], ["O", "1b", 0.8722, 0.5, 0.1447], ["O", "1b", 0.9906, 0.5, 0.606], ["O", "2c", 0.0039, 0.1662, 0.6062], ["O", "2c", 0.0055, 0.3339, 0.5448], ["O", "2c", 0.0105, 0.3337, 0.6675], ["O", "2c", 0.0166, 0.1656, 0.4835], ["O", "2c", 0.0255, 0.1664, 0.7289], ["O", "2c", 0.0388, 0.3359, 0.4219], ["O", "2c", 0.0496, 0.3339, 0.79], ["O", "2c", 0.0885, 0.1731, 0.3588], ["O", "2c", 0.0938, 0.1672, 0.8534], ["O", "2c", 0.0912, 0.3308, 0.9154], ["O", "2c", 0.0961, 0.3328, 0.2943], ["O", "2c", 0.1234, 0.1671, 0.9783], ["O", "2c", 0.1338, 0.1694, 0.2306], ["O", "2c", 0.1436, 0.332, 0.0414], ["O", "2c", 0.149, 0.3315, 0.1672], ["O", "2c", 0.1514, 0.1683, 0.1042], ["O", "2c", 0.3041, 0.26, 0.5784], ["O", "2c", 0.3068, 0.2408, 0.6383], ["O", "2c", 0.3098, 0.2385, 0.5188], ["O", "2c", 0.3176, 0.2592, 0.6983], ["O", "2c", 0.3243, 0.2633, 0.4596], ["O", "2c", 0.3369, 0.239, 0.7583], ["O", "2c", 0.3645, 0.2675, 0.8181], ["O", "2c", 0.3519, 0.2366, 0.4012], ["O", "2c", 0.44, 0.221, 0.8749], ["O", "2c", 0.4342, 0.2544, 0.3453], ["O", "2c", 0.5119, 0.268, 0.9318], ["O", "2c", 0.5146, 0.2564, 0.289], ["O", "2c", 0.5366, 0.2384, 0.9915], ["O", "2c", 0.5423, 0.2404, 0.2302], ["O", "2c", 0.5523, 0.2599, 0.0513], ["O", "2c", 0.5554, 0.26, 0.1708], ["O", "2c", 0.5587, 0.2402, 0.1112], ["O", "2c", 0.7111, 0.3317, 0.5844], ["O", "2c", 0.7149, 0.1681, 0.647], ["O", "2c", 0.7163, 0.1686, 0.5216], ["O", "2c", 0.7272, 0.3321, 0.7097], ["O", "2c", 0.7333, 0.3306, 0.4584], ["O", "2c", 0.7513, 0.167, 0.7726], ["O", "2c", 0.7725, 0.1672, 0.3947], ["O", "2c", 0.787, 0.3308, 0.8354], ["O", "2c", 0.7848, 0.1672, 0.8971], ["O", "2c", 0.7809, 0.3267, 0.3304], ["O", "2c", 0.8258, 0.3338, 0.9604], ["O", "2c", 0.8291, 0.1644, 0.2673], ["O", "2c", 0.8464, 0.1663, 0.0216], ["O", "2c", 0.85, 0.3343, 0.2057], ["O", "2c", 0.8589, 0.1661, 0.1443], ["O", "2c", 0.8575, 0.3338, 0.0829]], "relaxed_in": "PBE", "starting_structure": "a measured one from the Crystallography Open Database", "before_relaxation": {"space_group": "Pm", "cell": {"a": 7.263, "b": 9.251, "c": 43.505, "beta": 91.32}, "sites": [["Mg", "1a", 0, 0, 0], ["Mg", "1a", 0.0065, 0, 0.2498], ["Mg", "1a", 0.0219, 0, 0.1245], ["Mg", "1a", 0.8448, 0, 0.6256], ["Mg", "1a", 0.8573, 0, 0.5014], ["Mg", "1a", 0.8692, 0, 0.7502], ["Mg", "1a", 0.9219, 0, 0.3759], ["Mg", "1a", 0.9344, 0, 0.8756], ["Mg", "1b", 0.0139, 0.5, 0.0623], ["Mg", "1b", 0.0186, 0.5, 0.1872], ["Mg", "1b", 0.8453, 0.5, 0.5637], ["Mg", "1b", 0.8519, 0.5, 0.6878], ["Mg", "1b", 0.8815, 0.5, 0.4389], ["Mg", "1b", 0.8974, 0.5, 0.813], ["Mg", "1b", 0.9692, 0.5, 0.3127], ["Mg", "1b", 0.9721, 0.5, 0.9379], ["Mg", "2c", 0.0014, 0.3338, 0.2498], ["Mg", "2c", 0.0011, 0.3336, 0.9999], ["Mg", "2c", 0.014, 0.1661, 0.0622], ["Mg", "2c", 0.0161, 0.1661, 0.1872], ["Mg", "2c", 0.0194, 0.3332, 0.1244], ["Mg", "2c", 0.8447, 0.3335, 0.6253], ["Mg", "2c", 0.8459, 0.1667, 0.5635], ["Mg", "2c", 0.8517, 0.1667, 0.6877], ["Mg", "2c", 0.8559, 0.3336, 0.5012], ["Mg", "2c", 0.8681, 0.3334, 0.75], ["Mg", "2c", 0.8794, 0.1657, 0.4388], ["Mg", "2c", 0.8963, 0.166, 0.8128], ["Mg", "2c", 0.921, 0.3336, 0.376], ["Mg", "2c", 0.9345, 0.3334, 0.8757], ["Mg", "2c", 0.9686, 0.1669, 0.3129], ["Mg", "2c", 0.9715, 0.1661, 0.9382], ["H", "1a", 0.1405, 0, 0.5445], ["H", "1a", 0.1405, 0, 0.6676], ["H", "1a", 0.1755, 0, 0.4204], ["H", "1a", 0.1815, 0, 0.7905], ["H", "1a", 0.2265, 0, 0.9153], ["H", "1a", 0.2555, 0, 0.2949], ["H", "1a", 0.2765, 0, 0.0413], ["H", "1a", 0.2845, 0, 0.1673], ["H", "1a", 0.5725, 0, 0.5842], ["H", "1a", 0.5845, 0, 0.7096], ["H", "1a", 0.5985, 0, 0.4579], ["H", "1a", 0.6355, 0, 0.8355], ["H", "1a", 0.6605, 0, 0.3304], ["H", "1a", 0.6875, 0, 0.9601], ["H", "1a", 0.7175, 0, 0.206], ["H", "1a", 0.7265, 0, 0.0832], ["H", "1b", 0.1325, 0.5, 0.6066], ["H", "1b", 0.1525, 0.5, 0.4822], ["H", "1b", 0.1535, 0.5, 0.729], ["H", "1b", 0.2105, 0.5, 0.8528], ["H", "1b", 0.2135, 0.5, 0.3575], ["H", "1b", 0.2605, 0.5, 0.9781], ["H", "1b", 0.2765, 0.5, 0.2302], ["H", "1b", 0.2845, 0.5, 0.1045], ["H", "1b", 0.5745, 0.5, 0.6464], ["H", "1b", 0.5785, 0.5, 0.521], ["H", "1b", 0.6095, 0.5, 0.7728], ["H", "1b", 0.6285, 0.5, 0.3937], ["H", "1b", 0.6535, 0.5, 0.8976], ["H", "1b", 0.6925, 0.5, 0.2674], ["H", "1b", 0.7105, 0.5, 0.0217], ["H", "1b", 0.7255, 0.5, 0.145], ["H", "2c", 0.2295, 0.3324, 0.9156], ["H", "2c", 0.2495, 0.3331, 0.295], ["H", "2c", 0.2625, 0.1679, 0.9787], ["H", "2c", 0.2785, 0.333, 0.0418], ["H", "2c", 0.2795, 0.1669, 0.2303], ["H", "2c", 0.2815, 0.333, 0.1671], ["H", "2c", 0.2845, 0.1688, 0.1042], ["H", "2c", 0.5745, 0.1671, 0.5208], ["H", "2c", 0.5755, 0.3332, 0.5842], ["H", "2c", 0.5765, 0.1661, 0.6468], ["H", "2c", 0.5835, 0.3339, 0.7097], ["H", "2c", 0.5995, 0.332, 0.4584], ["H", "2c", 0.6035, 0.1664, 0.7729], ["H", "2c", 0.6245, 0.167, 0.3941], ["H", "2c", 0.6355, 0.3321, 0.8356], ["Si", "2c", 0.2237, 0.1664, 0.6068], ["Si", "2c", 0.2259, 0.3341, 0.5465], ["Si", "2c", 0.2276, 0.334, 0.6672], ["Si", "2c", 0.2363, 0.1654, 0.487], ["Si", "2c", 0.2411, 0.1661, 0.7277], ["Si", "2c", 0.2642, 0.3342, 0.4275], ["Si", "2c", 0.2656, 0.3336, 0.7876], ["Si", "2c", 0.3015, 0.1654, 0.8468], ["Si", "2c", 0.3011, 0.1663, 0.3674], ["Si", "2c", 0.5653, 0.1646, 0.9033], ["Si", "2c", 0.5739, 0.3353, 0.3224], ["Si", "2c", 0.605, 0.3339, 0.9627], ["Si", "2c", 0.6117, 0.1656, 0.2631], ["Si", "2c", 0.624, 0.1663, 0.0222], ["Si", "2c", 0.6313, 0.3332, 0.2032], ["Si", "2c", 0.6352, 0.3326, 0.0825], ["Si", "2c", 0.6374, 0.1655, 0.1428], ["O", "1a", 0.0028, 0, 0.5445], ["O", "1a", 0.0045, 0, 0.6676], ["O", "1a", 0.0376, 0, 0.4204], ["O", "1a", 0.0417, 0, 0.7905], ["O", "1a", 0.0889, 0, 0.9153], ["O", "1a", 0.116, 0, 0.2949], ["O", "1a", 0.1405, 0, 0.0413], ["O", "1a", 0.1491, 0, 0.1673], ["O", "1a", 0.3033, 0, 0.6045], ["O", "1a", 0.3166, 0, 0.4851], ["O", "1a", 0.3227, 0, 0.7249], ["O", "1a", 0.3697, 0, 0.8394], ["O", "1a", 0.3748, 0, 0.3688], ["O", "1a", 0.4905, 0, 0.9124], ["O", "1a", 0.5205, 0, 0.2613], ["O", "1a", 0.5505, 0, 0.1436], ["O", "1a", 0.5535, 0, 0.0225], ["O", "1a", 0.7071, 0, 0.5842], ["O", "1a", 0.7215, 0, 0.7096], ["O", "1a", 0.7366, 0, 0.4579], ["O", "1a", 0.7726, 0, 0.8355], ["O", "1a", 0.7987, 0, 0.3304], ["O", "1a", 0.8263, 0, 0.9601], ["O", "1a", 0.856, 0, 0.206], ["O", "1a", 0.8641, 0, 0.0832], ["O", "1b", 0.0136, 0.5, 0.4822], ["O", "1b", 0.0164, 0.5, 0.729], ["O", "1b", 0.0731, 0.5, 0.8528], ["O", "1b", 0.0749, 0.5, 0.3575], ["O", "1b", 0.1242, 0.5, 0.9781], ["O", "1b", 0.1383, 0.5, 0.2302], ["O", "1b", 0.1491, 0.5, 0.1045], ["O", "1b", 0.3058, 0.5, 0.5451], ["O", "1b", 0.3102, 0.5, 0.6655], ["O", "1b", 0.3417, 0.5, 0.7827], ["O", "1b", 0.3438, 0.5, 0.4268], ["O", "1b", 0.4635, 0.5, 0.3174], ["O", "1b", 0.5265, 0.5, 0.9648], ["O", "1b", 0.5485, 0.5, 0.2056], ["O", "1b", 0.5545, 0.5, 0.0827], ["O", "1b", 0.711, 0.5, 0.6464], ["O", "1b", 0.716, 0.5, 0.521], ["O", "1b", 0.7479, 0.5, 0.7728], ["O", "1b", 0.7666, 0.5, 0.3937], ["O", "1b", 0.7926, 0.5, 0.8976], ["O", "1b", 0.8311, 0.5, 0.2674], ["O", "1b", 0.8494, 0.5, 0.0217], ["O", "1b", 0.863, 0.5, 0.145], ["O", "1b", 0.9961, 0.5, 0.6066], ["O", "2c", 0.003, 0.166, 0.6064], ["O", "2c", 0.0105, 0.3344, 0.5449], ["O", "2c", 0.014, 0.3332, 0.6681], ["O", "2c", 0.0183, 0.1665, 0.4834], ["O", "2c", 0.0206, 0.1664, 0.7293], ["O", "2c", 0.0428, 0.3328, 0.4215], ["O", "2c", 0.0468, 0.3329, 0.791], ["O", "2c", 0.0773, 0.1677, 0.3579], ["O", "2c", 0.0812, 0.168, 0.8536], ["O", "2c", 0.0902, 0.3324, 0.9156], ["O", "2c", 0.1121, 0.3331, 0.295], ["O", "2c", 0.1232, 0.1679, 0.9787], ["O", "2c", 0.1378, 0.1669, 0.2303], ["O", "2c", 0.1419, 0.333, 0.0418], ["O", "2c", 0.1466, 0.333, 0.1671], ["O", "2c", 0.1499, 0.1688, 0.1042], ["O", "2c", 0.307, 0.2624, 0.5773], ["O", "2c", 0.3106, 0.2381, 0.638], ["O", "2c", 0.3122, 0.2409, 0.5179], ["O", "2c", 0.3208, 0.2614, 0.6985], ["O", "2c", 0.3246, 0.2598, 0.4596], ["O", "2c", 0.3348, 0.233, 0.7588], ["O", "2c", 0.3638, 0.2664, 0.8179], ["O", "2c", 0.3855, 0.2453, 0.4027], ["O", "2c", 0.4425, 0.2237, 0.8748], ["O", "2c", 0.4725, 0.2343, 0.3458], ["O", "2c", 0.5034, 0.2647, 0.9323], ["O", "2c", 0.5158, 0.262, 0.2889], ["O", "2c", 0.5359, 0.247, 0.9923], ["O", "2c", 0.5441, 0.2375, 0.2306], ["O", "2c", 0.5508, 0.2533, 0.0511], ["O", "2c", 0.5533, 0.2586, 0.1709], ["O", "2c", 0.5568, 0.244, 0.1112], ["O", "2c", 0.7079, 0.3332, 0.5842], ["O", "2c", 0.7115, 0.1661, 0.6468], ["O", "2c", 0.7136, 0.1671, 0.5208], ["O", "2c", 0.7211, 0.3339, 0.7097], ["O", "2c", 0.7383, 0.332, 0.4584], ["O", "2c", 0.7434, 0.1664, 0.7729], ["O", "2c", 0.7616, 0.167, 0.3941], ["O", "2c", 0.7718, 0.3321, 0.8356], ["O", "2c", 0.7912, 0.1664, 0.8978], ["O", "2c", 0.7923, 0.3322, 0.3305], ["O", "2c", 0.825, 0.3338, 0.9604], ["O", "2c", 0.8309, 0.1652, 0.2679], ["O", "2c", 0.8511, 0.167, 0.0217], ["O", "2c", 0.8588, 0.333, 0.206], ["O", "2c", 0.8642, 0.1667, 0.1446], ["O", "2c", 0.8661, 0.3326, 0.0832]]}}, "measured": ["The calculation began from the structure of COD 9003103 (Capitani and Mellini, American Mineralogist, 2004)."], "notes_on_the_results": {"notes": ["Relaxed Mg₄₈Si₃₄O₈₅(OH)₆₂: space group Pm, 291 atoms in the primitive cell, 10.44 Å³ per atom, 2.48 g/cm³", "Neighbours: Mg1 to Mg7, Mg9 to Mg28, Mg30 and Mg32 have 6 O at 2.04 to 2.26 Å [MgO₆ octahedron, uneven bonds, angles 81 to 102°]. Mg8, Mg29 and Mg31 have 6 O at 2.03 to 2.22 Å [MgO₆ octahedron, angles 81 to 100°]. H1, H3, H15, H18, H20 and H29 have 1 O at 0.97 Å, and face 2 O at 2.81 to 2.93 Å (O–H···O 115 to 118°, beyond van der Waals contact). H2, H13, H16, H17, H19, H21 and H30 to H32 have 1 O at 0.97 Å, and face 1 O at 2.80 to 2.89 Å (O–H···O 115 to 147°, beyond van der Waals contact). H4, H6, H14 and H28 have 1 O at 0.97 Å, and face 1 O at 2.58 to 2.60 Å (O–H···O 122 to 149°). H5, H7, H9, H10, H12, H22, H24, H25, H27 and H35 to H44 have 1 O at 0.97 Å, and face 1 O at 2.07 to 2.25 Å (O–H···O 160 to 178°). H8, H11, H23, H26, H33, H34 and H45 to H47 have 1 O at 0.97 Å, and face 1 O at 2.26 to 2.45 Å (O–H···O 152 to 163°). Si1 to Si17 have 4 O at 1.61 to 1.67 Å [SiO₄ tetrahedron, angles 102 to 116°]. O1 to O8, O18 to O32, O41 to O49, O59 to O65 and O83 to O90 have 1 H at 0.97 Å and 3 Mg at 2.03 to 2.13 Å. O9 to O17, O33 to O40, O66 to O74 and O76 to O82 have 2 Si at 1.64 to 1.67 Å (135 to 142° apart). O50 to O58 and O91 to O98 have 1 Si at 1.61 to 1.62 Å and 3 Mg at 2.15 to 2.26 Å. O75 has 2 Si at 1.63 Å (176° apart). The shortest Si–Si distance is 3.06 Å, Mg–Mg 3.08 Å and Mg–Si 3.28 Å.", "DFT ends in this structure both from the starting structure and from a learned potential's guess.", "Formation energy: −2.258 eV per atom, from hcp Mg (space group P6_3/mmc), H₂ molecules, Si (space group Fd-3m) and O₂ molecules.", "Magnetism: no moments survive from a start with parallel spins.", "Band gap (PBE): 4.34 eV, direct, at Γ. The valence bands are as high at the zone-boundary point k = (0.5, 0, 0), to within 0.01 eV. Here k is in the reciprocal axes of the conventional cell."]}, "run_times": {"this_calculation": ["The learned potential PET-MAD, first guess at the structure, which DFT may not use (291 atoms): 5.5 min on 4 vCPUs (AMD EPYC).", "PBE single point, 3 runs (291 atoms): from 3.1 min (8 k-points, spin-polarised) to 9.0 min (20 k-points) on 16 vCPUs, summing to 16 min.", "PBE relaxation, 2 runs (291 atoms): 4.0 min (8 k-points, 7 steps) and 4.1 min (9 k-points, 8 steps) on 16 vCPUs.", "PBE single point with band energies, 2 runs (291 atoms, 9 k-points): 7.1 min (bands at 25 k-points) and 9.2 min (bands at 26 k-points) on 16 vCPUs.", "Together these used 11 vCPU-hours."]}}